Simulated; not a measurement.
{"formula": "Rb2SnW3O12", "space_group": "C2", "property": "Mössbauer parameters", "of": {"nucleus": "119Sn"}, "method": {"name": "r²SCAN", "program": "dft", "known_error": "In our tests its isomer shifts missed 27 measured ones by 0.12 mm/s on average, and its splittings were typically a quarter off, and too large for tin(II)."}, "notes": ["The parameters are for atoms at rest. Velocities are for the γ ray of 23.87 keV. The splitting has the sign of eQVzz, for the excited level's tabulated quadrupole moment Q of −132 mb (Stone, IAEA, INDC(NDS)-0833, 2021).", "The isomer shift is against CaSnO₃ or SnO₂, from the density at the nucleus by a straight line that is fitted to the measured shifts of 27 sites. How well it ranks similar crystals hasn't been tested.", "Spin–orbit coupling is left out, which can move the gradients at and beside Sn and W. In our tests it moved some heavy elements' by next to nothing, and Bi's in Bi₂Se₃ by over half.", "The remaining notes are on the crystal's structure and ground state.", "In a wide-gap oxide of Ti, V, Nb, Ta, Mo or W, the gap in r²SCAN is typically 0 to 15% below the measured edge of absorption, by our tests."], "structure": {"cell": {"a": 12.47, "b": 7.462, "c": 7.269, "beta": 124.11}, "sites": [["Rb", "4c", 0.1359, 0, 0.382], ["Sn", "2a", 0, 0.4358, 0], ["W", "2b", 0, 0.4799, 0.5], ["W", "4c", 0.2484, 0.2257, 0.9803], ["O", "4c", 0.0671, 0.4354, 0.3297], ["O", "4c", 0.1231, 0.6362, 0.6906], ["O", "4c", 0.1273, 0.2683, 0.6896], ["O", "4c", 0.1306, 0.6317, 0.0653], ["O", "4c", 0.1324, 0.2407, 0.0671], ["O", "4c", 0.1876, 0.948, 0.9395]], "relaxed_in": "r²SCAN", "starting_structure": "a guess, made by putting other elements into another crystal's structure, and relaxing or resizing it with learned potentials"}, "values": {"sites": {"Sn": {"isomer_shift_mm_per_s": -0.03, "quadrupole_splitting_mm_per_s": 0.13, "Vzz_1e21_V_per_m2": -1.42, "asymmetry": 0.72, "Vzz_axis": "at 50° to its shortest bond (to O)"}}}, "ground_state": {"method": "r²SCAN", "program": "dft", "energy_above_hull_meV_per_atom": 0, "magnetic_order": "none"}, "notes_on_the_results": {"notes": ["By Löwdin's projections, Sn's valence shell holds 0.78 s and 1.46 p electrons, of which the p orbital along the axis of Vzz holds 0.49 electrons, and the two across it 0.49 each on average. These counts move charge from anions to cations, so they compare only between sites with like neighbours, and to about 0.03 electron. In our tests an imbalance of under 0.2 electron followed the gradient poorly. In a few test crystals an s electron was worth about +3.6 mm/s of shift, and a p electron −0.4."]}, "run_times": {"this_property": ["r²SCAN single point with electric field gradients (18 atoms, 5×5×5 k-mesh): 10 s on 16 vCPUs (AMD EPYC).", "r²SCAN single point (18 atoms, 5×5×5 k-mesh): 10 s on 16 vCPUs (AMD EPYC).", "Together these used 5.3 vCPU-minutes."]}}